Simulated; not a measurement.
{"material": "amorphous SiO₂/largely crystalline HfO₂ with an oxide layer of 50% Ga and 50% In", "family": "dipole layers between amorphous silica and largely crystalline hafnia", "design": {"dopant": "Ga", "codopant": "In", "share": 50}, "added_cations_1e14_per_cm2": {"Ga": 3.63, "In": 3.63}, "method": "Learned potentials made this structure. NEP89 quenched the two films, and PET-MAD relaxed them, and then, with every mass set to 25 u, melted the middle of the stack at 5000 K, held it at 3200 K for 4.5 ps, cooled it to 1400 K in 9 ps and then to 100 K, and relaxed it. r²SCAN at 500 eV (PAW, Γ point, dipole correction) then relaxed it for up to 12 steps, towards 0.12 eV/Å. Atoms tagged 0 stayed where the potentials put them, and those tagged 2 moved as one body. The undoped stacks' and crystalline oxides' values were calculated beforehand in the DFT code, with the same PAW files. A threshold shift is the vacuum step of a blank, which is the same stack with a layer of HfO₂, less this stack's.", "check_against_measurements": "This method missed its check: for six elements, differences between mean shifts were 0.32 V off, where 0.25 was allowed and predicting no change gives 0.44. That supports a large change's direction, and not its size. The other quantities are unchecked. No measured shift was compared for Ga. No measured shift was compared for In.", "limits": "There is no silicon channel, gate metal or fixed charge, and the layer was put at the interface by hand. The potentials have no explicit long-range electrostatics. PET-MAD's energies favour large dipoles more than r²SCAN's do, so it probably exaggerates differences between layers. The slab's free faces can set its gap. The melt's height is fixed by an assumed volume for each oxide, which the added thickness mostly repeats.", "note": "This is one small glass. Its step scatters from glass to glass by 0.6 to 1.2 V, depending on the layer, so only the mean of many is a prediction. A state's shares are as the DFT code divides it among the atoms, and another division would give other shares.", "zero_of_the_shifts": "The blank only adds HfO₂ to HfO₂, which should shift nothing, yet its vacuum step lies 0.26 ± 0.05 V from that of the stack with no layer, for an unknown cause. So the zero of these shifts is unsure by about that much, and those from the blank were mostly more negative than the measured ones. This layer's mean shift is negative from the blank and positive from the stack with no layer, so the calculation doesn't show which way it moves a threshold.", "threshold_shift_of_all_cells_V": {"mean": -0.091, "standard_error": 0.069, "cells": 128, "mean_from_the_stack_with_no_layer": 0.173}, "r2SCAN": {"vacuum_step_hafnia_less_silica_eV": -0.693, "slab_gap_eV": 2.525, "highest_filled_state_shares": {"O": 0.95, "Si": 0.0, "Hf": 0.04, "In": 0.0, "Ga": 0.01}, "lowest_empty_state_shares": {"O": 0.54, "Si": 0.03, "Hf": 0.02, "In": 0.38, "Ga": 0.04}, "threshold_shift_V": -0.9, "largest_force_left_eV_per_angstrom": 0.09, "dopants": {"Ga": {"effective_coordination_number": 4.09, "oxygen_bond_angstrom": 1.886, "share_of_its_oxygens_on_Si": 0.44, "share_of_its_oxygens_on_Hf": 0.44}, "In": {"effective_coordination_number": 4.43, "oxygen_bond_angstrom": 2.122, "share_of_its_oxygens_on_Si": 0.21, "share_of_its_oxygens_on_Hf": 0.64}}, "Si_O_Si_bridges": 44, "oxygens_on_one_Si": 8, "O_O_bonds": 0}, "structure_from_the_learned_potentials": {"cell_angstrom": [10.5, 10.5, 29.0], "elements": "O O O Si O O Si O O Si Si Si O O Si Si O Si O Si O Si Si Si O O Si O Si O O O Si Si O O Si O O Si O O Si O O O O O O O O O O Si O Si Si O O Si O O O O O O O O Si O O O O O O O Hf Hf Hf Hf Hf Hf O Hf O Hf O O O O Hf O Hf O O O Hf O O Hf O O O O O O Hf Hf O O O O Hf Hf O O O O O O O O O O Hf O O O O O Hf Hf Hf Hf O Hf O Hf O O O O O Hf O O In In O O O O O O Ga Ga O Ga In O Ga O O In", "tags": "10010000100000111011110111110010001010000100001011110011000110000111010121122221211111121222112222112211111121212121211121222121221122221212122111111111111111111111", "positions_angstrom": [[3.048, 8.717, 13.417], [1.394, 6.51, 7.61], [8.62, 4.161, 5.353], [0.66, 6.214, 10.936], [8.257, 10.079, 8.892], [5.277, 7.773, 5.824], [3.845, 8.242, 6.392], [9.301, 0.424, 6.791], [5.719, 8.774, 9.851], [4.896, 7.31, 9.103], [1.675, 0.043, 8.978], [8.517, 4.153, 8.481], [9.757, 8.275, 7.524], [2.667, 0.768, 7.941], [7.19, 9.531, 10.172], [6.957, 2.105, 11.218], [5.881, 2.366, 12.422], [6.628, 7.547, 6.678], [4.386, 6.303, 10.193], [3.461, 0.887, 11.191], [4.102, 1.858, 10.07], [5.229, 0.583, 15.481], [4.367, 3.67, 6.395], [4.552, 9.232, 13.004], [5.086, 10.25, 14.128], [10.123, 5.161, 11.643], [8.565, 4.672, 11.427], [1.174, 7.48, 11.827], [2.022, 5.938, 6.228], [6.277, 7.185, 8.245], [7.954, 8.518, 11.219], [3.202, 4.806, 6.261], [3.911, 0.792, 6.931], [8.727, 9.536, 7.442], [6.46, 2.713, 9.775], [3.847, 7.892, 7.996], [2.173, 7.4, 13.106], [3.892, 2.138, 5.973], [4.679, 3.568, 7.985], [0.535, 7.675, 8.331], [0.061, 2.708, 6.522], [8.235, 3.077, 11.654], [7.195, 4.681, 6.023], [7.486, 8.92, 6.611], [1.434, 8.998, 8.574], [0.747, 5.16, 5.511], [6.214, 10.19, 16.427], [3.81, 9.864, 6.15], [0.005, 6.932, 9.664], [7.09, 0.5, 10.988], [5.921, 2.012, 15.372], [3.283, 1.883, 12.499], [7.202, 4.192, 7.561], [10.064, 4.243, 6.172], [7.763, 5.623, 12.534], [3.472, 5.507, 11.287], [5.148, 2.332, 8.913], [7.341, 6.294, 5.962], [0.371, 0.977, 8.777], [4.437, 3.023, 12.759], [2.138, 0.228, 10.522], [2.702, 7.331, 5.638], [9.688, 4.899, 7.624], [8.979, 2.593, 8.597], [5.714, 4.137, 5.545], [2.007, 5.332, 10.625], [4.274, 4.18, 11.63], [8.247, 4.941, 9.865], [9.943, 1.676, 7.646], [5.57, 7.976, 12.93], [5.21, 1.019, 7.927], [4.356, 10.137, 11.681], [10.007, 0.779, 23.647], [1.222, 6.717, 17.936], [1.762, 3.602, 15.183], [1.258, 3.172, 21.631], [3.01, 4.59, 22.113], [1.257, 1.927, 23.219], [8.263, 7.172, 23.222], [10.012, 5.651, 18.24], [6.509, 4.591, 22.112], [8.105, 2.996, 19.429], [1.799, 1.435, 18.686], [8.338, 8.216, 19.521], [3.698, 3.627, 17.432], [3.02, 10.476, 18.156], [9.975, 7.036, 19.758], [8.269, 8.421, 21.64], [6.587, 4.43, 19.997], [1.259, 5.7, 21.832], [10.01, 9.836, 22.125], [1.261, 8.422, 21.639], [1.07, 2.988, 19.591], [2.912, 6.97, 19.722], [10.013, 8.468, 23.602], [3.009, 8.47, 23.595], [8.259, 1.925, 23.217], [3.007, 3.222, 23.588], [6.744, 4.815, 15.759], [6.715, 5.582, 17.987], [10.008, 3.221, 23.593], [4.758, 0.452, 21.828], [10.009, 9.58, 19.96], [3.09, 5.938, 16.176], [6.654, 9.556, 20.005], [6.674, 7.046, 19.534], [4.768, 7.797, 19.604], [2.819, 5.423, 18.217], [4.76, 5.704, 21.824], [1.003, 4.132, 17.914], [6.506, 3.221, 23.583], [2.955, 4.073, 19.897], [3.007, 9.838, 22.121], [6.389, 0.322, 18.498], [3.014, 6.027, 23.641], [6.54, 1.817, 19.9], [8.261, 0.448, 21.833], [9.973, 4.378, 19.983], [6.227, 3.494, 17.819], [1.19, 9.48, 17.918], [3.008, 0.782, 23.644], [8.04, 7.491, 14.422], [1.256, 0.45, 21.834], [4.756, 3.178, 21.629], [6.508, 9.839, 22.121], [8.402, 6.899, 17.659], [6.51, 6.028, 23.64], [4.754, 5.808, 18.582], [8.264, 3.172, 21.631], [8.261, 5.701, 21.829], [10.003, 0.325, 18.133], [4.912, 3.165, 19.308], [4.757, 1.928, 23.213], [4.762, 7.174, 23.219], [10.009, 6.026, 23.645], [10.01, 4.587, 22.117], [9.848, 1.838, 19.487], [1.26, 7.173, 23.223], [7.96, 1.586, 17.726], [6.511, 8.47, 23.593], [2.864, 9.58, 19.986], [4.76, 8.426, 21.637], [6.506, 0.781, 23.641], [1.224, 8.179, 19.506], [3.685, 0.933, 16.068], [4.252, 3.7, 14.258], [8.48, 5.381, 14.701], [4.904, 5.61, 15.324], [8.496, 4.32, 17.877], [8.656, 3.249, 15.088], [4.691, 9.181, 18.209], [5.868, 7.029, 16.584], [4.554, 1.267, 18.634], [8.322, 9.5, 17.873], [7.239, 2.893, 16.289], [7.351, 7.589, 12.648], [3.311, 6.26, 12.72], [1.486, 5.494, 15.373], [10.459, 3.055, 16.057], [1.247, 6.887, 14.285], [3.377, 2.831, 15.818], [10.218, 5.326, 15.96], [0.034, 1.113, 16.466], [7.371, 8.381, 16.226]]}, "structure_after_r2SCAN": {"cell_angstrom": [10.5, 10.5, 29.0], "elements": "O O O Si O O Si O O Si Si Si O O Si Si O Si O Si O Si Si Si O O Si O Si O O O Si Si O O Si O O Si O O Si O O O O O O O O O O Si O Si Si O O Si O O O O O O O O Si O O O O O O O Hf Hf Hf Hf Hf Hf O Hf O Hf O O O O Hf O Hf O O O Hf O O Hf O O O O O O Hf Hf O O O O Hf Hf O O O O O O O O O O Hf O O O O O Hf Hf Hf Hf O Hf O Hf O O O O O Hf O O In In O O O O O O Ga Ga O Ga In O Ga O O In", "tags": "10010000100000111011110111110010001010000100001011110011000110000111010121122221211111121222112222112211111121212121211121222121221122221212122111111111111111111111", "positions_angstrom": [[3.04, 8.66, 13.373], [1.394, 6.51, 7.61], [8.62, 4.161, 5.353], [0.643, 6.189, 10.907], [8.257, 10.079, 8.892], [5.277, 7.773, 5.824], [3.845, 8.242, 6.392], [9.301, 0.424, 6.791], [5.72, 8.76, 9.835], [4.896, 7.31, 9.103], [1.675, 0.043, 8.978], [8.517, 4.153, 8.481], [9.757, 8.275, 7.524], [2.667, 0.768, 7.941], [7.191, 9.52, 10.149], [6.98, 2.082, 11.185], [5.9, 2.381, 12.365], [6.628, 7.547, 6.678], [4.351, 6.316, 10.189], [3.459, 0.843, 11.154], [4.105, 1.835, 10.055], [5.126, 0.517, 15.298], [4.367, 3.67, 6.395], [4.529, 9.141, 12.882], [5.113, 10.181, 13.94], [10.101, 5.159, 11.636], [8.556, 4.638, 11.394], [1.196, 7.456, 11.763], [2.022, 5.938, 6.228], [6.277, 7.185, 8.245], [7.962, 8.491, 11.166], [3.202, 4.806, 6.261], [3.911, 0.792, 6.931], [8.727, 9.536, 7.442], [6.475, 2.694, 9.748], [3.847, 7.892, 7.996], [2.139, 7.365, 13.076], [3.892, 2.138, 5.973], [4.679, 3.568, 7.985], [0.535, 7.675, 8.331], [0.061, 2.708, 6.522], [8.272, 3.038, 11.598], [7.195, 4.681, 6.023], [7.486, 8.92, 6.611], [1.434, 8.998, 8.574], [0.747, 5.16, 5.511], [6.087, 10.122, 16.254], [3.81, 9.864, 6.15], [-0.017, 6.914, 9.643], [7.084, 0.477, 10.974], [5.792, 1.949, 15.171], [3.317, 1.813, 12.472], [7.202, 4.192, 7.561], [10.064, 4.243, 6.172], [7.683, 5.57, 12.437], [3.444, 5.469, 11.248], [5.148, 2.332, 8.913], [7.341, 6.294, 5.962], [0.371, 0.977, 8.777], [4.437, 2.991, 12.678], [2.098, 0.241, 10.521], [2.702, 7.331, 5.638], [9.688, 4.899, 7.624], [8.979, 2.593, 8.597], [5.714, 4.137, 5.545], [1.978, 5.292, 10.59], [4.249, 4.136, 11.535], [8.239, 4.948, 9.846], [9.943, 1.676, 7.646], [5.517, 7.857, 12.806], [5.21, 1.019, 7.927], [4.303, 10.035, 11.556], [9.852, 0.625, 23.405], [1.079, 6.558, 17.704], [1.657, 3.495, 14.95], [1.102, 3.018, 21.39], [2.855, 4.435, 21.871], [1.102, 1.772, 22.977], [8.108, 7.017, 22.98], [9.858, 5.505, 18.001], [6.354, 4.436, 21.87], [7.955, 2.88, 19.199], [1.584, 1.227, 18.485], [8.19, 8.08, 19.29], [3.503, 3.432, 17.308], [2.874, 10.324, 17.908], [9.82, 6.895, 19.51], [8.114, 8.266, 21.398], [6.428, 4.304, 19.757], [1.104, 5.546, 21.59], [9.855, 9.681, 21.883], [1.106, 8.267, 21.397], [0.919, 2.839, 19.352], [2.762, 6.818, 19.508], [9.858, 8.314, 23.36], [2.854, 8.315, 23.353], [8.104, 1.77, 22.975], [2.852, 3.068, 23.346], [6.566, 4.755, 15.562], [6.535, 5.471, 17.72], [9.853, 3.066, 23.351], [4.603, 0.297, 21.587], [9.878, 9.439, 19.723], [3.0, 5.749, 15.981], [6.492, 9.41, 19.765], [6.524, 6.928, 19.267], [4.607, 7.674, 19.362], [2.684, 5.283, 18.002], [4.606, 5.55, 21.582], [0.842, 3.97, 17.669], [6.351, 3.067, 23.341], [2.796, 3.938, 19.685], [2.852, 9.684, 21.88], [6.243, 0.214, 18.298], [2.859, 5.873, 23.399], [6.394, 1.691, 19.679], [8.106, 0.293, 21.591], [9.822, 4.238, 19.737], [6.046, 3.375, 17.592], [1.062, 9.305, 17.665], [2.853, 0.627, 23.402], [8.013, 7.442, 14.283], [1.101, 0.295, 21.592], [4.601, 3.023, 21.387], [6.353, 9.684, 21.879], [8.254, 6.768, 17.399], [6.355, 5.873, 23.398], [4.603, 5.724, 18.306], [8.109, 3.018, 21.389], [8.106, 5.546, 21.587], [9.927, 0.202, 17.923], [4.751, 3.013, 19.096], [4.602, 1.773, 22.971], [4.607, 7.019, 22.977], [9.854, 5.871, 23.403], [9.855, 4.433, 21.875], [9.689, 1.715, 19.258], [1.105, 7.018, 22.982], [7.803, 1.488, 17.504], [6.356, 8.315, 23.351], [2.728, 9.423, 19.737], [4.605, 8.272, 21.395], [6.351, 0.626, 23.4], [1.082, 8.022, 19.267], [3.569, 0.841, 15.83], [4.188, 3.705, 14.131], [8.336, 5.305, 14.598], [4.785, 5.692, 14.974], [8.331, 4.188, 17.622], [8.508, 3.161, 14.879], [4.516, 9.033, 17.946], [5.717, 7.003, 16.302], [4.387, 1.118, 18.434], [8.209, 9.394, 17.663], [7.117, 2.805, 16.109], [7.322, 7.53, 12.55], [3.277, 6.193, 12.709], [1.371, 5.383, 15.208], [10.339, 2.905, 15.783], [1.188, 6.87, 14.229], [3.282, 2.769, 15.632], [10.101, 5.202, 15.743], [-0.095, 0.972, 16.226], [7.266, 8.32, 16.036]]}, "run_times": ["melt and quench of 2 cells with the learned potential PET-MAD, 64 runs (164 atoms): 2,065 to 4,685 s each on 4 vCPUs (AMD EPYC, Intel Xeon).", "r²SCAN relaxation, 128 runs (164 atoms): 97 to 764 s each on 16 vCPUs (AMD EPYC, Intel Xeon).", "HSE06 single point, 4 runs (164 atoms): 404 to 773 s each on 16 vCPUs (AMD EPYC, Intel Xeon)."]}